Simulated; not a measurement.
{"formula": "K2PbMgO4", "space_group": "P2/m", "property": "refractive index and optical absorption", "method": {"name": "r²SCAN by independent particles, moved to HSE06's gap, without excitons, local fields, phonons or spin–orbit coupling", "program": "dft", "known_error": "In our tests on 54 crystals with direct gaps over 1.2 eV, it missed the refractive index measured below the gap by 3% on average, while Abbe numbers were about a quarter too high, and absorption near the edge was often only half the measured."}, "notes": ["If p, d or f levels of Pb form a band edge, spin–orbit coupling mixes them, which can brighten a weak or forbidden transition, though not one that parity forbids, and can shrink the spread between polarisations.", "The onsets share the error of HSE06's gap. In our tests on 150 semiconductors to which it gave 1 to 4 eV, HSE06 missed the measured gap by 0.3 eV on average, and was up to about 1 eV too narrow in ionic ones.", "The remaining notes are on the crystal's structure and ground state.", "The gap in r²SCAN is typically 20 to 30% too narrow, by our tests."], "structure": {"cell": {"a": 5.589, "b": 3.334, "c": 6.368, "beta": 106.54}, "sites": [["K", "1a", 0, 0, 0], ["K", "1e", 0.5, 0.5, 0], ["Mg", "1f", 0, 0.5, 0.5], ["Pb", "1g", 0.5, 0, 0.5], ["O", "2m", 0.2299, 0, 0.6802], ["O", "2n", 0.2617, 0.5, 0.31]], "relaxed_in": "r²SCAN", "starting_structure": "a guess, made by putting other elements into a known structure and scaling its cell"}, "values": {"refractive_index_at_long_wavelengths": 1.93, "electronic_permittivity": 3.71, "refractive_index_at_589_nm": 1.99, "refractive_index_at_589_nm_by_polarisation": {"at 30° from c": 1.91, "along b": 1.98, "at 14° from a": 2.08}, "birefringence_at_long_wavelengths": 0.151, "birefringence_at_589_nm": 0.176, "abbe_number": 17, "onset_of_direct_absorption_at_1_per_μm_eV": 3.16, "onset_above_band_gap_eV": 0.41, "onset_of_direct_absorption_at_10_per_μm_eV": 3.84, "direct_absorption_at_589_nm_per_μm": 0, "efficiency_of_an_ideal_solar_cell_0.5_μm_thick_by_direct_absorption_percent": 2.6}, "ground_state": {"method": "r²SCAN", "program": "dft", "energy_above_hull_meV_per_atom": 37, "magnetic_order": "none"}, "notes_on_the_results": {"notes": ["Every transition is moved up by 0.87 eV, which makes the least direct gap 3.10 eV, as in HSE06. The band gap in HSE06 is 2.76 eV, and without phonons nothing is absorbed between the two.", "The transition across r²SCAN's least direct gap, at Γ, is weak: its Kane energy 2|p|²/m is 0.81 eV, as a mean over polarisations. The first transition at that point whose mean Kane energy is 1 eV or more lies 0.39 eV higher.", "Some polarisation reaches 1 per μm at 3.11 eV, and at 3.45 eV all of them do, a spread of 0.34 eV. The first polarisation lies at 50° from c and the last at 34° from a, 90° apart.", "Up to 10 eV, the mean ε₂, smoothed by 0.1 eV, has peaks of 2.1 at 4.7 eV, 3.6 at 7.0 eV, 3.2 at 7.9 eV and 4.0 at 9.1 eV.", "Sunlight (AM1.5G) offers 3.5 mA/cm² above the band gap of 2.76 eV, of which a film 500 nm thick on a mirror, with no reflection at its front, absorbs 1.2 by direct transitions. With only the radiative loss of a perfect absorber with that gap, a film's efficiency would be 2.6%. With so indirect a gap a real film also absorbs with a phonon's help, as silicon does, and could be far more efficient."]}, "run_times": {"this_property": ["HSE06 single point with band energies (8 atoms, 80 k-points, bands at 4 k-points): 11 s on 16 vCPUs (Intel Xeon).", "r²SCAN single point with independent-particle optics (8 atoms, 140 k-points, 70-point k-mesh for the optics, 58 bands, k·p interpolation between the k-points): 35 s on 4 vCPUs (Intel Xeon).", "r²SCAN single point with independent-particle optics (8 atoms, 140 k-points, 1 k-point for the optics, 13 empty bands): 14 s on 4 vCPUs (Intel Xeon).", "Together these used 6.2 vCPU-minutes."]}}